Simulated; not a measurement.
{"formula": "La3In5S12", "space_group": "Ia-3d", "property": "lattice thermal conductivity", "of": {"temperature_K": 300}, "method": {"name": "the phonons' Boltzmann equation with three-phonon, four-phonon and isotope scattering, and wave-like tunnelling between branches, on forces from r²SCAN+rVV10", "program": "The DFT code, phono3py 4.13 and FourPhonon 1.3, with our own scripts for the force constants", "known_error": "Our test against measurement left out runs that failed such a check."}, "notes": ["The crystal is taken as perfectly ordered, and any mixing of its elements on one kind of site, as in a solid solution, would usually lower the conductivity, and greatly if their masses differ widely.", "An element's sites are numbered in the order in which the structure lists them.", "Wavevectors q are in the reciprocal axes of the conventional cell.", "The remaining notes are on the crystal's structure and ground state.", "The gap in r²SCAN+rVV10 is typically 20 to 30% too narrow, by our tests."], "caution": "Some of these results are doubtful; see the notes after them.", "values": {"conductivity_W_per_m_K": null}, "structure": {"cell": {"a": 15.866}, "sites": [["La", "24c", 0.125, 0, 0.25], ["In", "16a", 0, 0, 0], ["In", "24d", 0.375, 0, 0.25], ["S", "96h", 0.0252, 0.0621, 0.6501]], "relaxed_in": "r²SCAN+rVV10", "starting_structure": "a calculated one from the Alexandria database"}, "ground_state": {"method": "r²SCAN+rVV10", "program": "dft", "energy_above_hull_meV_per_atom": 6, "magnetic_order": "none"}, "notes_on_the_results": {"notes": ["The conductivity isn't settled, since the mesh of phonons is too coarse for it.", "The solution itself came to 2.71 W/(m K), as a mean over directions. That and the figures below may be far off, and count as no values. The force constants were fitted to the forces in 18 randomly displaced supercells, with Born charges found by perturbation theory with r²SCAN.", "The heat capacity is 1.53 MJ/(m³ K). In displacements as large as classical thermal motion's, the cubic forces are 20% of the harmonic ones. The strongest bonds set that figure, which says little of a loosely held atom. Over all the modes, most of which carry little heat, the phonons' widths are on average 2.1% of their frequencies. Four-phonon collisions make 5% of the scattering of those that carry the heat.", "Half of the heat is carried by phonons below 28 cm⁻¹, and nine tenths below 74, in a spectrum that reaches 374. Half is carried by free paths of over 120 nm, in modes that hold 0.26% of the heat capacity. Half is carried by phonons that are faster than 2.1 km/s, and half by those that live longer than 56 ps. These medians follow whichever modes still carry the heat, so more scattering can raise them.", "By frequency, in steps of 20 cm⁻¹ from zero, the shares of the heat are 22, 56, 8, 5, 4 and 2%, with 4% above 120. By branch, counted from the lowest at each wavevector, the first 6 carry 27, 23, 27, 1, 1 and 1%, and the other 234 together 19%.", "These are the 8 modes with the largest shares of the heat on this mesh of 125 wavevectors, each with its number of equivalent wavevectors, its frequency, speed and lifetime, and their joint share: branch 3 at q = (1/5, 1/5, 0), ×12, 28 cm⁻¹, 4.7 km/s, 64 ps, 22.5%; branch 1 at q = (1/5, 1/5, 0), ×12, 13 cm⁻¹, 2.1 km/s, 180 ps, 12.9%; branch 2 at q = (1/5, 1/5, 0), ×12, 15 cm⁻¹, 2.4 km/s, 94 ps, 8.8%; branch 2 at q = (2/5, 1/5, 1/5), ×24, 24 cm⁻¹, 2.1 km/s, 57 ps, 6.3%; branch 1 at q = (2/5, 1/5, 1/5), ×24, 23 cm⁻¹, 2.1 km/s, 54 ps, 5.7%; branch 3 at q = (2/5, 0, 0), ×6, 38 cm⁻¹, 3.9 km/s, 31 ps, 3.2%; branch 1 at q = (3/5, 1/5, 0), ×24, 29 cm⁻¹, 1.9 km/s, 33 ps, 2.5%; branch 1 at q = (2/5, 0, 0), ×6, 20 cm⁻¹, 2.3 km/s, 72 ps, 2.5%. The modes nearest Γ also stand for the longer waves that the mesh misses, so their shares, and those of the lowest frequencies, depend on the mesh.", "It would be 4% higher without four-phonon scattering, 2% higher with one isotope of each element, and the same by relaxation times. Tunnelling between modes gives 18% of it, or 0.50 W/(m K), which is left out of the shares of the heat above. Our own correction for the longest sound waves, which phono3py's mesh samples poorly, gives 18% of the conductivity. In grains of 100 nm, whose walls scatter every phonon, it is 1.47 W/(m K), or 54% as much. That includes 0.50 W/(m K) of tunnelling, which was calculated again with the walls' scattering added to the modes' widths. Of the heat in those grains, tunnelling aside, half is carried below 37 cm⁻¹ and nine tenths below 109, and the lowest three branches carry 54%. Tunnelling isn't calculated again for the mean values without four-phonon scattering and with one isotope of each element, but is held at 0.50 W/(m K).", "By the fitted force constants, the lowest optical mode at Γ is 47 cm⁻¹, with 57% of its kinetic energy on In (43% on In1 and 14% on In2), 25% on La and 18% on S; and the lowest mode of the waves that double the cell, at N, is 30 cm⁻¹, moving the atoms mostly across the wavevector, with 44% of its kinetic energy on In (26% on In2 and 18% on In1), 30% on La and 26% on S. Under 40 cm⁻¹ the fit can be off by tens of cm⁻¹, and can hide a weak instability. A mode can be low because its atoms are heavy, so these shares needn't show which atom is held most loosely.", "A separate calculation of its harmonic spectrum, by frozen waves, found no imaginary mode at its own wavevectors.", "The remaining notes are on the crystal's structure and ground state.", "Learned potentials relaxed some other structures of this formula and put them higher, and DFT didn't calculate them, so one may still be lower."]}, "run_times": {"this_property": ["Drawing of randomly displaced supercells: 4 s on 4 vCPUs (AMD EPYC).", "r²SCAN+rVV10 single point, 22 runs: from 42 s (240 atoms, 2 k-points) to 6.7 min (400 atoms, 2 k-points) on 16 vCPUs, summing to 57 min.", "r²SCAN DFPT permittivity and Born charges with their ground state (80 atoms, 2×2×2 k-mesh, further k-points of its own for the field's response): 48 s on 16 vCPUs (AMD EPYC).", "phono3py and FourPhonon, phonon Boltzmann transport with three-phonon scattering and randomly sampled four-phonon processes, after a fit of force constants to given forces (80 atoms, 125 three-phonon q-points): 13 min on 16 vCPUs (AMD EPYC).", "Together these used 19 vCPU-hours."]}}